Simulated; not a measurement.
{"formula": "BaLaCuSe3", "space_group": "Cmcm", "property": "band gap under pressure", "method": {"name": "r²SCAN+rVV10, from cells of slightly less and more volume with the shape and atoms relaxed, at 0 K", "program": "dft", "known_error": "In our tests of r²SCAN on nine mostly stiff crystals without moments, the gap's dE/d ln V was on average 1.0 eV from the measured one and its dE/dP 7 meV per GPa, though a soft crystal's error per GPa can be many times that."}, "notes": ["The remaining notes are on the crystal's structure and ground state.", "r²SCAN+rVV10 puts Cu's and Ag's filled d levels too high, so such a compound's gap is typically 0.6 to 1.1 eV too narrow, and can close."], "caution": "Some of these results are doubtful; see the notes after them.", "structure": {"cell": {"a": 4.277, "b": 13.887, "c": 11.127}, "sites": [["Ba", "4c", 0, 0.2545, 0.25], ["La", "4a", 0, 0, 0], ["Cu", "4c", 0, 0.5333, 0.25], ["Se", "4c", 0, 0.9312, 0.25], ["Se", "8f", 0, 0.3606, 0.5731]], "relaxed_in": "r²SCAN+rVV10", "starting_structure": "a calculated one from the Open Quantum Materials Database"}, "values": {"gap_slope_with_pressure_meV_per_GPa": -20.3, "gap_slope_with_log_volume_eV": 0.94, "least_direct_gap_slope_with_log_volume_eV": -0.16, "hydrostatic_bulk_modulus_GPa": 46.5}, "ground_state": {"method": "r²SCAN+rVV10", "program": "dft", "energy_above_hull_meV_per_atom": 0, "band_gap_eV": 1.4, "magnetic_order": "none"}, "notes_on_the_results": {"notes": ["With 2% less and more volume (steps of 0.02 in ln V), and the shape and atoms relaxed, the pressure changes by +0.97 and −0.88 GPa, which is a bulk modulus of 46.5 GPa. Each 1% of volume changes a by 0.25%, b by 0.46% and c by 0.29%.", "The r²SCAN+rVV10 gap changes by −20 meV when squeezed and by +18 meV when stretched, so dE/d ln V is 0.94 eV and dE/dP is −20.3 meV per GPa.", "The least direct gap changes by +3 meV when squeezed and by −3 meV when stretched, so its dE/d ln V is −0.16 eV and its dE/dP is 3.4 meV per GPa.", "A slope of under 1 eV in the volume is within the method's error, so even its sign is unsure."]}, "run_times": {"this_property": ["r²SCAN+rVV10 relaxation in a fixed cell, 6 runs (12 atoms, 108 k-points): from 11 s (3 steps) to 54 s (4 steps) on 16 vCPUs, summing to 2.6 min.", "r²SCAN+rVV10 single point with band energies, 3 runs (12 atoms, bands at 55 k-points): from 7 s (40 k-points) to 20 s (24 k-points) on 16 vCPUs, summing to 38 s.", "Together these used 53 vCPU-minutes."]}}